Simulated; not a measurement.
{"series": "Monolayers of SnS's type, with Ge and S above, Pb and X below", "what_changes": "the element X", "about": "These values are gathered from the members' own records, and the series may have further members that aren't given here. A pair of members is compared in the methods that have both. The methods disagree on it if two put it in opposite orders, each by more than any stated margin, and it's otherwise too close to tell if one is within that margin. Signs are counted likewise. A percentage is null where the mean size is within the margin. Agreement between methods doesn't show that they're right.", "quantities": [{"quantity": "the size of the polarisation along x, in pC/m", "methods_and_checks": ["Plane-wave PAW DFT in VASP, for free-standing layers with static nuclei, each in its method's own structure. Any values in HSE06 or the RPA are instead single points on the r²SCAN+rVV10 structures. Each layer's type of structure is assumed, and it may never have been made in that form. The layer has two puckered planes, in a rectangular cell of 4 atoms. Its polar shift is the metals' along x (armchair), against the chalcogens that they face across the layer. The barrier is the top of the path over the polar form, with that form's lattice held. A free lattice could instead turn its polar axis by way of the form with the shift along the diagonal, which lies far lower. Polarisations, energies and gaps weren't checked against measurements. r²SCAN+rVV10's polar displacements are 21% off those measured in bulk crystals."], "members": [{"member": "PbGeSSe (Ge and S above, Pb and Se below)", "note": "In r²SCAN+rVV10 another form lies lower.", "r²SCAN+rVV10": 353.0, "r²SCAN": 374.0, "PBEsol": 292.0, "LDA": 292.0, "HSE06": 350.0}, {"member": "PbGeS₂ (Ge and S above, Pb and S below)", "note": "In r²SCAN+rVV10 another form lies lower.", "r²SCAN+rVV10": 334.0, "r²SCAN": 356.0, "PBEsol": 262.0, "LDA": 259.0, "HSE06": 331.0}], "agreement": {"margin": 2.0, "all methods": {"on_each_member's_sign": {"agree": 2, "disagree": 0}, "on_each_pair's_order": {"agree": 1, "disagree": 0}}, "r²SCAN against r²SCAN+rVV10": {"on_each_member's_sign": {"agree": 2, "disagree": 0}, "on_each_pair's_order": {"agree": 1, "disagree": 0}, "mean_difference": 21.5, "mean_absolute_difference_as_percent_of_the_mean_size": 6.3, "mean_absolute_difference_in_changes_between_members_as_percent_of_their_mean_size": 5.3}, "PBEsol against r²SCAN+rVV10": {"on_each_member's_sign": {"agree": 2, "disagree": 0}, "on_each_pair's_order": {"agree": 1, "disagree": 0}, "mean_difference": -66.5, "mean_absolute_difference_as_percent_of_the_mean_size": 19.4, "mean_absolute_difference_in_changes_between_members_as_percent_of_their_mean_size": 57.9}, "LDA against r²SCAN+rVV10": {"on_each_member's_sign": {"agree": 2, "disagree": 0}, "on_each_pair's_order": {"agree": 1, "disagree": 0}, "mean_difference": -68.0, "mean_absolute_difference_as_percent_of_the_mean_size": 19.8, "mean_absolute_difference_in_changes_between_members_as_percent_of_their_mean_size": 73.7}, "HSE06 against r²SCAN+rVV10": {"on_each_member's_sign": {"agree": 2, "disagree": 0}, "on_each_pair's_order": {"agree": 1, "disagree": 0}, "mean_difference": -3.0, "mean_absolute_difference_as_percent_of_the_mean_size": 0.9, "mean_absolute_difference_in_changes_between_members_as_percent_of_their_mean_size": 0.0}}}, {"quantity": "the barrier to uniform reversal with the lattice held, in meV per cell", "methods_and_checks": ["Plane-wave PAW DFT in VASP, for free-standing layers with static nuclei, each in its method's own structure. Any values in HSE06 or the RPA are instead single points on the r²SCAN+rVV10 structures. Each layer's type of structure is assumed, and it may never have been made in that form. The layer has two puckered planes, in a rectangular cell of 4 atoms. Its polar shift is the metals' along x (armchair), against the chalcogens that they face across the layer. The barrier is the top of the path over the polar form, with that form's lattice held. A free lattice could instead turn its polar axis by way of the form with the shift along the diagonal, which lies far lower. Polarisations, energies and gaps weren't checked against measurements. r²SCAN+rVV10's polar displacements are 21% off those measured in bulk crystals."], "members": [{"member": "PbGeSSe (Ge and S above, Pb and Se below)", "note": "In r²SCAN+rVV10 another form lies lower.", "r²SCAN+rVV10": 338.92, "r²SCAN": 402.53, "PBEsol": 178.5, "LDA": 161.67, "HSE06": 341.63}, {"member": "PbGeS₂ (Ge and S above, Pb and S below)", "note": "In r²SCAN+rVV10 another form lies lower.", "r²SCAN+rVV10": 208.98, "r²SCAN": 263.37, "PBEsol": 80.91, "LDA": 69.8, "HSE06": 207.79}], "agreement": {"margin": 0.5, "all methods": {"on_each_member's_sign": {"agree": 2, "disagree": 0}, "on_each_pair's_order": {"agree": 1, "disagree": 0}}, "r²SCAN against r²SCAN+rVV10": {"on_each_member's_sign": {"agree": 2, "disagree": 0}, "on_each_pair's_order": {"agree": 1, "disagree": 0}, "mean_difference": 59.0, "mean_absolute_difference_as_percent_of_the_mean_size": 21.5, "mean_absolute_difference_in_changes_between_members_as_percent_of_their_mean_size": 7.1}, "PBEsol against r²SCAN+rVV10": {"on_each_member's_sign": {"agree": 2, "disagree": 0}, "on_each_pair's_order": {"agree": 1, "disagree": 0}, "mean_difference": -144.0, "mean_absolute_difference_as_percent_of_the_mean_size": 52.7, "mean_absolute_difference_in_changes_between_members_as_percent_of_their_mean_size": 24.9}, "LDA against r²SCAN+rVV10": {"on_each_member's_sign": {"agree": 2, "disagree": 0}, "on_each_pair's_order": {"agree": 1, "disagree": 0}, "mean_difference": -158.0, "mean_absolute_difference_as_percent_of_the_mean_size": 57.8, "mean_absolute_difference_in_changes_between_members_as_percent_of_their_mean_size": 29.3}, "HSE06 against r²SCAN+rVV10": {"on_each_member's_sign": {"agree": 2, "disagree": 0}, "on_each_pair's_order": {"agree": 1, "disagree": 0}, "mean_difference": 0.76, "mean_absolute_difference_as_percent_of_the_mean_size": 0.7, "mean_absolute_difference_in_changes_between_members_as_percent_of_their_mean_size": 3.0}}}, {"quantity": "the energy with no polar shift over the polar form's, on that form's lattice, in meV per cell", "methods_and_checks": ["Plane-wave PAW DFT in VASP, for free-standing layers with static nuclei, each in its method's own structure. Any values in HSE06 or the RPA are instead single points on the r²SCAN+rVV10 structures. Each layer's type of structure is assumed, and it may never have been made in that form. The layer has two puckered planes, in a rectangular cell of 4 atoms. Its polar shift is the metals' along x (armchair), against the chalcogens that they face across the layer. The barrier is the top of the path over the polar form, with that form's lattice held. A free lattice could instead turn its polar axis by way of the form with the shift along the diagonal, which lies far lower. Polarisations, energies and gaps weren't checked against measurements. r²SCAN+rVV10's polar displacements are 21% off those measured in bulk crystals."], "members": [{"member": "PbGeSSe (Ge and S above, Pb and Se below)", "note": "In r²SCAN+rVV10 another form lies lower.", "r²SCAN+rVV10": 460.0, "r²SCAN": 534.85, "PBEsol": 271.72, "LDA": 245.11, "HSE06": 455.0}, {"member": "PbGeS₂ (Ge and S above, Pb and S below)", "note": "In r²SCAN+rVV10 another form lies lower.", "r²SCAN+rVV10": 281.95, "r²SCAN": 344.02, "PBEsol": 128.53, "LDA": 111.28, "HSE06": 273.18}], "agreement": {"margin": 0.5, "all methods": {"on_each_member's_sign": {"agree": 2, "disagree": 0}, "on_each_pair's_order": {"agree": 1, "disagree": 0}}, "r²SCAN against r²SCAN+rVV10": {"on_each_member's_sign": {"agree": 2, "disagree": 0}, "on_each_pair's_order": {"agree": 1, "disagree": 0}, "mean_difference": 68.5, "mean_absolute_difference_as_percent_of_the_mean_size": 18.5, "mean_absolute_difference_in_changes_between_members_as_percent_of_their_mean_size": 7.2}, "PBEsol against r²SCAN+rVV10": {"on_each_member's_sign": {"agree": 2, "disagree": 0}, "on_each_pair's_order": {"agree": 1, "disagree": 0}, "mean_difference": -171.0, "mean_absolute_difference_as_percent_of_the_mean_size": 46.1, "mean_absolute_difference_in_changes_between_members_as_percent_of_their_mean_size": 19.6}, "LDA against r²SCAN+rVV10": {"on_each_member's_sign": {"agree": 2, "disagree": 0}, "on_each_pair's_order": {"agree": 1, "disagree": 0}, "mean_difference": -193.0, "mean_absolute_difference_as_percent_of_the_mean_size": 52.0, "mean_absolute_difference_in_changes_between_members_as_percent_of_their_mean_size": 24.8}, "HSE06 against r²SCAN+rVV10": {"on_each_member's_sign": {"agree": 2, "disagree": 0}, "on_each_pair's_order": {"agree": 1, "disagree": 0}, "mean_difference": -6.88, "mean_absolute_difference_as_percent_of_the_mean_size": 1.9, "mean_absolute_difference_in_changes_between_members_as_percent_of_their_mean_size": 2.1}}}, {"quantity": "the polar shift along x, in Å", "methods_and_checks": ["Plane-wave PAW DFT in VASP, for free-standing layers with static nuclei, each in its method's own structure. Any values in HSE06 or the RPA are instead single points on the r²SCAN+rVV10 structures. Each layer's type of structure is assumed, and it may never have been made in that form. The layer has two puckered planes, in a rectangular cell of 4 atoms. Its polar shift is the metals' along x (armchair), against the chalcogens that they face across the layer. The barrier is the top of the path over the polar form, with that form's lattice held. A free lattice could instead turn its polar axis by way of the form with the shift along the diagonal, which lies far lower. Polarisations, energies and gaps weren't checked against measurements. r²SCAN+rVV10's polar displacements are 21% off those measured in bulk crystals."], "members": [{"member": "PbGeSSe (Ge and S above, Pb and Se below)", "note": "In r²SCAN+rVV10 another form lies lower.", "r²SCAN+rVV10": 0.486, "r²SCAN": 0.533, "PBEsol": 0.387, "LDA": 0.369}, {"member": "PbGeS₂ (Ge and S above, Pb and S below)", "note": "In r²SCAN+rVV10 another form lies lower.", "r²SCAN+rVV10": 0.423, "r²SCAN": 0.47, "PBEsol": 0.31, "LDA": 0.291}], "agreement": {"margin": 0.01, "all methods": {"on_each_member's_sign": {"agree": 2, "disagree": 0}, "on_each_pair's_order": {"agree": 1, "disagree": 0}}, "r²SCAN against r²SCAN+rVV10": {"on_each_member's_sign": {"agree": 2, "disagree": 0}, "on_each_pair's_order": {"agree": 1, "disagree": 0}, "mean_difference": 0.047, "mean_absolute_difference_as_percent_of_the_mean_size": 10.3, "mean_absolute_difference_in_changes_between_members_as_percent_of_their_mean_size": 0.0}, "PBEsol against r²SCAN+rVV10": {"on_each_member's_sign": {"agree": 2, "disagree": 0}, "on_each_pair's_order": {"agree": 1, "disagree": 0}, "mean_difference": -0.106, "mean_absolute_difference_as_percent_of_the_mean_size": 23.3, "mean_absolute_difference_in_changes_between_members_as_percent_of_their_mean_size": 22.2}, "LDA against r²SCAN+rVV10": {"on_each_member's_sign": {"agree": 2, "disagree": 0}, "on_each_pair's_order": {"agree": 1, "disagree": 0}, "mean_difference": -0.124, "mean_absolute_difference_as_percent_of_the_mean_size": 27.4, "mean_absolute_difference_in_changes_between_members_as_percent_of_their_mean_size": 23.8}}}, {"quantity": "the gap, in eV", "methods_and_checks": ["Plane-wave PAW DFT in VASP, for free-standing layers with static nuclei, each in its method's own structure. Any values in HSE06 or the RPA are instead single points on the r²SCAN+rVV10 structures. Each layer's type of structure is assumed, and it may never have been made in that form. The layer has two puckered planes, in a rectangular cell of 4 atoms. Its polar shift is the metals' along x (armchair), against the chalcogens that they face across the layer. The barrier is the top of the path over the polar form, with that form's lattice held. A free lattice could instead turn its polar axis by way of the form with the shift along the diagonal, which lies far lower. Polarisations, energies and gaps weren't checked against measurements. r²SCAN+rVV10's polar displacements are 21% off those measured in bulk crystals."], "members": [{"member": "PbGeSSe (Ge and S above, Pb and Se below)", "note": "In r²SCAN+rVV10 another form lies lower.", "r²SCAN+rVV10": 1.341, "r²SCAN": 1.409, "PBEsol": 0.98, "LDA": 0.953, "HSE06": 1.598}, {"member": "PbGeS₂ (Ge and S above, Pb and S below)", "note": "In r²SCAN+rVV10 another form lies lower.", "r²SCAN+rVV10": 1.541, "r²SCAN": 1.595, "PBEsol": 1.244, "LDA": 1.214, "HSE06": 1.837}], "agreement": {"margin": 0.02, "all methods": {"on_each_member's_sign": {"agree": 2, "disagree": 0}, "on_each_pair's_order": {"agree": 1, "disagree": 0}}, "r²SCAN against r²SCAN+rVV10": {"on_each_member's_sign": {"agree": 2, "disagree": 0}, "on_each_pair's_order": {"agree": 1, "disagree": 0}, "mean_difference": 0.061, "mean_absolute_difference_as_percent_of_the_mean_size": 4.2, "mean_absolute_difference_in_changes_between_members_as_percent_of_their_mean_size": 7.0}, "PBEsol against r²SCAN+rVV10": {"on_each_member's_sign": {"agree": 2, "disagree": 0}, "on_each_pair's_order": {"agree": 1, "disagree": 0}, "mean_difference": -0.329, "mean_absolute_difference_as_percent_of_the_mean_size": 22.8, "mean_absolute_difference_in_changes_between_members_as_percent_of_their_mean_size": 32.0}, "LDA against r²SCAN+rVV10": {"on_each_member's_sign": {"agree": 2, "disagree": 0}, "on_each_pair's_order": {"agree": 1, "disagree": 0}, "mean_difference": -0.357, "mean_absolute_difference_as_percent_of_the_mean_size": 24.8, "mean_absolute_difference_in_changes_between_members_as_percent_of_their_mean_size": 30.5}, "HSE06 against r²SCAN+rVV10": {"on_each_member's_sign": {"agree": 2, "disagree": 0}, "on_each_pair's_order": {"agree": 1, "disagree": 0}, "mean_difference": 0.277, "mean_absolute_difference_as_percent_of_the_mean_size": 19.2, "mean_absolute_difference_in_changes_between_members_as_percent_of_their_mean_size": 19.5}}}]}